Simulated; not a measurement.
{"formula": "ScFe4Al8", "space_group": "I4/mmm", "property": "surface energy and work function", "of": {"face": "(1 1 0)", "terminations": ["2 Fe, with 2 Al at 0.99 Å beneath it as cut", "2 Al, with 2 Al at 0.72 Å and ScFe2 at 2.05 Å beneath it as cut"]}, "method": {"name": "r²SCAN on a slab", "program": "dft", "known_error": "In our r²SCAN tests on four faces of Fe and Ni, work functions were 0.25 to 1.0 eV too low, and Fe's mean surface energy matched measurement; other magnets' are untested."}, "notes": ["The slab was started in the crystal's magnetic order, and no other was tried at the face.", "The surface stress is rough: in our test on one face of a metal, it went from 0.8 to 1.9 N/m with the mesh and the thickness.", "The moments are sizes, for each element's outermost atoms, however deep those lie. Each is within a sphere whose radius is about 0.4 of its atom's shortest bond, so a change in that bond at the face changes the value by that alone.", "The cut breaks 33.0 Al–Al (2.80 to 3.18 Å), 26.4 Fe–Al (2.50 to 2.60 Å) and 6.6 Sc–Fe (3.29 Å) bonds per nm², for the two new faces together.", "The slab's two sides differ, so its energy and stress are their means, and any pair of numbers is in the order of the terminations.", "The slab is bare and stoichiometric. A learned potential (PET-OMat) chose its cut and starting positions, from which r²SCAN relaxed it, with its middle held. A reconstruction may have been missed, and no other thickness was tried.", "The remaining notes are on the crystal's structure and ground state.", "r²SCAN can give a metal moments that are too large, or that the real one lacks, and can choose the wrong order."], "values": {"mean_surface_energy_J_per_m2": 2.05, "work_function_eV": [4.1, 4.51], "mean_tensile_surface_stress_averaged_over_directions_N_per_m": 1.0, "outer_atoms_move_out_from_slab_middle_A": [{"Fe": -0.13}, {"Al": 0.0}], "moment_within_spheres_of_topmost_atoms_μB": [{"Fe": 2.74}, {"Fe": 1.98}], "their_moment_within_spheres_in_the_crystal_μB": [{"Fe": 1.92}, {"Fe": 1.92}]}, "structure": {"cell": {"a": 8.609, "c": 4.97}, "sites": [["Sc", "2a", 0, 0, 0], ["Fe", "8f", 0.25, 0.25, 0.25], ["Al", "8i", 0.3375, 0, 0], ["Al", "8j", 0.2815, 0.5, 0]], "relaxed_in": "r²SCAN", "starting_structure": "a calculated one from the Materials Project", "slab": {"atoms": 26, "thickness_A": 12.2, "surface_cell": {"a": 4.97, "b": 6.58, "gamma": 67.8}}}, "ground_state": {"method": "r²SCAN", "program": "dft", "energy_above_hull_meV_per_atom": 0, "magnetic_order": "ferromagnetic"}, "notes_on_the_results": {"notes": ["Another cut of this face gives 2.06 J/m²."]}, "run_times": {"this_property": ["The learned potential PET-OMat, first guess at the structure, which DFT may not use (13 atoms): 11 s on 4 vCPUs (AMD EPYC).", "The learned potential PET-OMat, screening and relaxations of candidate slabs, 3 runs (at most 96 atoms): from 51 s (1 face) to 2.2 min (12 faces) on 16 vCPUs, summing to 5.0 min.", "r²SCAN relaxation in a fixed cell, 5 runs (spin-polarised, cell with vacuum): from 92 s (39 atoms, 40 k-points, 5 steps) to 2.9 min (39 atoms, 36 k-points, 5 steps) on 16 vCPUs (AMD EPYC), summing to 9.9 min.", "r²SCAN single point, 9 runs (spin-polarised): from 20 s (13 atoms, 11×11×11 k-mesh) to 5.3 min (39 atoms, 81 k-points, cell with vacuum) on 16 vCPUs, summing to 17 min.", "Together these used 8.4 vCPU-hours.", "These runs were for 5 cuts of its faces together."]}}